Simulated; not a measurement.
{"formula": "Sc4ZnC2S", "space_group": "P-6m2", "property": "a calculation that gave no result", "of": {"calculation": "magnetocrystalline anisotropy", "settings": {"functional": "r2SCAN", "self-consistent": false}}, "method": {"name": "magnetocrystalline anisotropy, for the crystal as relaxed in r²SCAN", "program": "dft"}, "notes": ["The remaining notes are on the crystal's structure and ground state.", "r²SCAN can give a metal moments that are too large, or that the real one lacks, and can choose the wrong order."], "caution": "The crystal's structure or ground state is in some doubt; see the notes after the results.", "structure": {"cell": {"a": 3.401, "c": 12.983}, "sites": [["Sc", "2g", 0, 0, 0.3643], ["Sc", "2h", "1/3", "2/3", 0.1767], ["Zn", "1a", 0, 0, 0], ["C", "2i", "2/3", "1/3", 0.2683], ["S", "1d", "1/3", "2/3", 0.5]], "relaxed_in": "r²SCAN", "starting_structure": "a calculated one from the Open Quantum Materials Database"}, "ground_state": {"method": "r²SCAN", "program": "dft", "energy_above_hull_meV_per_atom": 82, "magnetic_order": "antiferromagnetic", "kind_of_order_is_decided_in_this_method": false}, "notes_on_the_results": {"notes": ["The anisotropy is not settled, since the spins' response to spin–orbit coupling could not be solved.", "The remaining notes are on the crystal's structure and ground state.", "The magnetic order is undecided, since the lowest states are too close to rank with confidence."]}, "run_times": {"this_calculation": ["r²SCAN single point with force-theorem magnetic anisotropy, stopped by an error (16 atoms, 242 k-points, spin-polarised): 2.3 min on 16 vCPUs (Intel Xeon)."]}}